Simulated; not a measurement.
{"formula": "CuGa5O8", "space_group": "F-43m", "property": "optical response and colour of a metal", "method": {"name": "r²SCAN", "program": "dft", "known_error": "In our tests on 21 metals, its reflectance near 633 nm missed the measured one by 4 percentage points in the median, but by 19 to 28 in copper, TiN and AuAl₂, and in an earlier test by 38 in VN."}, "notes": ["The spectrum is that of independent particles, without local fields or spin–orbit coupling. The free electrons' damping isn't calculated, but taken as 0.1 eV. The transitions between bands are smeared by 0.1 eV, and their lifetimes, which would smooth peaks and dips, are left out.", "A reflectance is a flat surface's at normal incidence, and the colour is that of its mirror reflection in daylight. They and ε are means over polarisations. The film is free-standing and has that mean ε, and the sunlight is AM1.5G. The sphere is far smaller than the wavelength, and a value for a range is a mean over photon energy.", "Correlation, which makes the electrons of a narrow d band heavier, is left out, so the real plasma energies are probably lower.", "The remaining notes are on the crystal's structure and ground state.", "r²SCAN binds monovalent Cu in oxides too weakly against divalent Cu and the metal, by about 0.1 eV for each Cu atom in our test against measurement. So it makes Cu₂O unstable against CuO and Cu, though the real one is stable.", "r²SCAN puts Cu's and Ag's filled d levels too high, so such a compound's gap is typically 0.8 to 1.5 eV too narrow, and can close."], "caution": "Some of these results are doubtful; see the notes after them.", "structure": {"cell": {"a": 8.326}, "sites": [["Cu", "4a", 0, 0, 0], ["Ga", "4c", 0.25, 0.25, 0.25], ["Ga", "16e", 0.6284, 0.6284, 0.6284], ["O", "16e", 0.3833, 0.3833, 0.3833], ["O", "16e", 0.862, 0.862, 0.862]], "relaxed_in": "r²SCAN", "starting_structure": "a calculated one from the Alexandria database"}, "values": {"unscreened_plasma_energy_of_free_electrons_eV": null, "lowest_plasmon_eV": null, "interband_onset_eV": null, "reflectance_percent": {"450 nm": 11, "550 nm": 10, "633 nm": 9, "650 nm": 9}, "permittivity_at_633_nm": {"ε1": 3.5, "ε2": 0.2}, "interband_ε2": {"0.5 eV": 2.8, "0.75 eV": 0.87, "1 eV": 0.47, "1.25 eV": 0.33, "1.5 eV": 0.27, "2 eV": 0.17, "3 eV": 0.04, "5 eV": 1.9}, "colour_CIELAB": {"L*": 38, "a*": -1, "b*": -4, "C*": 4}, "sunlight_absorbed_by_an_opaque_piece_percent": 89, "daylight_through_a_10_nm_film_percent": 96, "absorption_of_a_small_sphere_in_water_um2_per_um3": {"400 to 700 nm": 0.61, "700 to 1350 nm": 1.6}, "mean_interband_ε2_from_800_to_2500_nm": 0.71}, "ground_state": {"method": "r²SCAN", "program": "dft", "energy_above_hull_meV_per_atom": 82, "magnetic_order": "none"}, "notes_on_the_results": {"notes": ["In this method it is a semimetal, whose few free carriers depend on how the Fermi level is smeared. Their plasma energy comes out about 1.3 eV, which is too rough to count as a value, and the plasmon gets none either.", "Up to 8 eV, the mean ε₂ of the transitions between bands has local peaks of 2.0 at 5.9 eV and 3.3 at 7.7 eV. It is already over 1 at 0.3 eV, the lowest energy that is looked at, so no onset is given. But it falls under 1 higher up. Counting only energies below 5 eV, it stays there longest from 0.72 eV, and that stretch ends at 4.07 eV.", "Between 0.5 and 5 eV, a small sphere of it in water absorbs with its most prominent peak at 0.60 eV, where its cross-section for each volume is 24 μm² per μm³ and ε is −2.7 + 2.4i. The sphere's plasmon needs ε₁ near −3.5 and a small ε₂."]}, "run_times": {"this_property": ["r²SCAN single point with independent-particle optics (14 atoms, 432 k-points, 49 empty bands): 15 min on 4 vCPUs (AMD EPYC)."]}}